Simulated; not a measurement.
{"property": "formation energy and charge levels of a defect in a 2D semiconductor or insulator", "host": "monolayer HfSe₂ (1T)", "formula": "HfSe2", "defect": "an interstitial of B inside the layer", "symbol": "B_i", "series": ["Interstitials in monolayer HfSe₂, with what is put in changing", "Monolayers with B as an interstitial, with the host changing"], "method": "Plane-wave PAW DFT in our DFT code, on a free-standing monolayer that repeats only in its plane, with no symmetry and no vibrations. r²SCAN+rVV10 made 90 rough relaxations in a cell of 36 sites at one k-point, from different sites, remade bonds, random moves and net spins, and from the lowest neutral shapes among 120 relaxations in a learned potential. The search had no starts from the learned potential PET-MAD. In 3,051 other cases its starts gave a neutral form over 0.1 eV (4% of a typical gap) below the other first starts' in 1.0%, and such a form of another defect in 2.4%. That test covered only neutral states. r²SCAN+rVV10 relaxed the lowest few at each charge in the main cell of 108 sites at Γ, and HSE06, which has no dispersion here, relaxed the lowest few of those, and each charge's shape at the next. r²SCAN+rVV10 also tried HSE06's lowest. rev-vdW-DF2 relaxed only r²SCAN+rVV10's lowest, or failing that HSE06's. Each of these three functionals has its own lattice, which is held. Forces were brought under 0.025 eV/Å. The charges from −2 to +2 were tried. The screened hybrid is a single point on HSE06's structure. It is r²SCAN with a share of exact exchange that follows the sheet's calculated screening, from 8% at short range to 100% at long range. Spin–orbit coupling is only in the values that name it, which are single points with any moment along the normal. Each listed charge's lowest state in the main cell was tested by our DFT code's search for lower electronic states. A charged cell is corrected to a lone defect by our own form of the dielectric-slab correction (after Komsa and others, Phys. Rev. X 4, 031044), with r²SCAN+rVV10's static polarisabilities and the far atoms' potentials.", "lab_check_and_known_error": "This kind missed its lab check for levels, sites and ionisation energies, and passed it for the type of doping. The levels were measured by tunnelling in Mo and W dichalcogenides on substrates, while these sheets are free, and are themselves uncertain by 0.1 to 0.35 eV. With spin–orbit shifts added, HSE06's one-electron levels missed 21 measured depths by 0.30 eV on average (14% of the gap, against a mark of 10%), mostly by being shallower, and ordered 87% of clearly different pairs rightly. Its charge transition levels missed 12 by 0.29 eV (15%), the screened hybrid's by 0.27 (14%), and both ordered only 55% rightly. HSE06 had the measured type of doping in 24 of 26 cases, and the site, shape or spin in 10 of 14, some of them measured on thicker crystals, and two hosts' ionisation energies missed by 3% on average. Before doubtful measurements were set aside those were 25 of 29, 10 of 15 and, for three hosts, 6%. No formation energy was checked against a measurement. In r²SCAN+rVV10, and mostly in Mo and W dichalcogenides, a cell about twice as large moved formation energies and levels by 0.02 eV on average (under 1% of the mean energy or gap), though a shallow carrier's can move by 0.2. In that functional VASP repeated 49 formation energies to 0.02 eV on average (0.7% of their mean size), and 99 levels to under 0.01 eV (0.3% of the gap). In 59 cases from across this kind, a search with three times the starts found an HSE06 state that was over 0.1 eV lower (4% of a typical gap) at 10 of 195 charges, by up to 0.85 eV, though at none in a Mo or W dichalcogenide.", "definitions": "A defect counts as named while its guests stay near their sites and no other atom leaves its own by most of a bond. Other defects of the same atoms, such as swaps, weren't searched in full. Charge transition levels are thermodynamic, between the lowest shapes and spins found at each charge, and include the weakly screened energy of charging a sheet in vacuum. Of the band gaps, only the screened hybrid's and G₀W₀'s have that energy too, so a level just beyond another method's edge (a negative depth) can be inside a free sheet's gap. The screened hybrid's depths can be a few tenths of an eV too large, as its gap is mostly wider than G₀W₀'s and lacks spin–orbit coupling. A substrate or a dielectric would narrow the gap, and make donors and acceptors shallower. A carrier spreads over the cell if its mean weight on the outer half of the atoms is over 60% of that on all. A charge that is only such a carrier isn't counted, and a method that doesn't hold a charge has no value for its levels. A defect that is positive at mid-gap acts as a donor, and one that is negative as an acceptor, while a neutral one may still be a deep trap. There two charges are given where a level lies within 0.1 eV, and a neutral defect's spread carrier counts as given up. The screening length is 2π times the in-plane polarisability. One-electron levels are Kohn–Sham eigenvalues above that method's valence band, aligned by the far atoms with no charge correction. They're among the ten bands on either side of the last filled one, less those that spread over the cell. Without spin or spin–orbit coupling each holds two electrons. HSE06's solid reservoirs have r²SCAN+rVV10's cells, which are scaled to its own minimum unless they hold layers, chains or molecules. In a limit that is rich in one of the host's elements, the monolayer sets the other's, and no further compound is considered. A method in which the monolayer is unstable against its elements has no such limits. Heights count from the bent sheet, and nearest atoms are in Å from the defect's middle, with z along the normal. Moments are Hirshfeld's. A small v is a vacancy.", "notes": ["B_i(+1) is counted, in r²SCAN+rVV10 and the runs that start from it, with another shape. There: One B lies 1.34 Å from the sheet's middle plane, in line with a site of Se on the sheet's far side along the normal, with 3 Se at 2.06 Å and 3 Hf at 2.52 Å. The sheet bends by 0.2 Å across the cell.", "At the charge -2, r²SCAN+rVV10 didn't hold a further electron at the defect.", "The charge +3 wasn't tried, and may be stable too.", "In HSE06 the charge -1 is stable over less than 0.15 eV, which is within the method's error."], "host_values": {"lattice_constants_Å": {"HSE06": [3.771], "r²SCAN+rVV10": [3.755], "rev-vdW-DF2": [3.75]}, "bonds_in_HSE06_Å": {"Hf–Se": [2.68]}, "band_gap_eV": {"HSE06": 1.36, "screened hybrid": 2.06, "r²SCAN+rVV10": 0.95, "rev-vdW-DF2": 0.57, "r²SCAN+rVV10 with spin–orbit coupling": 0.78, "G₀W₀ from r²SCAN, on HSE06's structure": 2.03}, "valence_band_from_the_vacuum_eV": {"HSE06": -6.14, "screened hybrid": -6.49, "r²SCAN+rVV10": -5.9, "rev-vdW-DF2": -5.69, "r²SCAN+rVV10 with spin–orbit coupling": -5.71}, "static_screening_length_in_r²SCAN+rVV10_Å": 133.8, "formation_energy_eV_per_formula_unit": {"HSE06": -4.65, "r²SCAN+rVV10": -4.4, "rev-vdW-DF2": -3.82}}, "formation_energy_when_neutral_eV": {"caution": "Some of these results are doubtful; see the notes after them.", "from α-B": {"HSE06": 3.09, "r²SCAN+rVV10": 3.04, "rev-vdW-DF2": 2.6}, "notes_on_the_results": {"caution": ["The defect overlaps its images, so this value depends on the cell's size. In r²SCAN+rVV10 it moves by +0.18 eV from Γ to the zone's boundary. In rev-vdW-DF2 a carrier spreads over the cell, unlike in HSE06."]}}, "energy_released_as_the_free_neutral_atom_joins_the_sheet_eV": {"HSE06": 3.12, "r²SCAN+rVV10": 3.26, "rev-vdW-DF2": 3.59}, "charge_with_the_Fermi_level_at_mid_gap": {"HSE06": "+1", "screened hybrid": "+1", "r²SCAN+rVV10": "+1", "rev-vdW-DF2": "+1"}, "charges_stable_within_the_gap": {"HSE06": [2, 1, 0, -1], "screened hybrid": [2, 1, 0, -1]}, "charge_transition_levels": [{"transition": "(+2/+1)", "caution": "Some of these results are doubtful; see the notes after them.", "from_the_vacuum_eV": {"HSE06": -5.98, "screened hybrid": -5.99, "r²SCAN+rVV10": -5.99, "rev-vdW-DF2": -6.06, "r²SCAN+rVV10 with spin–orbit coupling": -5.96}, "above_the_valence_band_eV": {"HSE06": 0.16, "screened hybrid": 0.51, "r²SCAN+rVV10": -0.1, "rev-vdW-DF2": -0.37, "r²SCAN+rVV10 with spin–orbit coupling": -0.25}, "below_the_conduction_band_eV": {"HSE06": 1.2, "screened hybrid": 1.55, "r²SCAN+rVV10": 1.05, "rev-vdW-DF2": 0.93, "r²SCAN+rVV10 with spin–orbit coupling": 1.03}, "notes_on_the_results": {"caution": ["At the charge +1, r²SCAN+rVV10 has another shape or spin than HSE06, and rev-vdW-DF2 starts from that."]}}, {"transition": "(+1/0)", "caution": "Some of these results are doubtful; see the notes after them.", "from_the_vacuum_eV": {"HSE06": -5.08, "screened hybrid": -5.11, "r²SCAN+rVV10": -5.16, "rev-vdW-DF2": -5.24, "r²SCAN+rVV10 with spin–orbit coupling": -5.16}, "above_the_valence_band_eV": {"HSE06": 1.05, "screened hybrid": 1.39, "r²SCAN+rVV10": 0.74, "rev-vdW-DF2": 0.45, "r²SCAN+rVV10 with spin–orbit coupling": 0.56}, "below_the_conduction_band_eV": {"HSE06": 0.31, "screened hybrid": 0.67, "r²SCAN+rVV10": 0.21, "rev-vdW-DF2": 0.11, "r²SCAN+rVV10 with spin–orbit coupling": 0.23}, "notes_on_the_results": {"caution": ["In rev-vdW-DF2 a carrier spreads over the cell, unlike in HSE06. At the charge +1, r²SCAN+rVV10 has another shape or spin than HSE06, and rev-vdW-DF2 starts from that."]}}, {"transition": "(0/-1)", "caution": "Some of these results are doubtful; see the notes after them.", "from_the_vacuum_eV": {"HSE06": -4.79, "screened hybrid": -4.87, "r²SCAN+rVV10": -4.83, "rev-vdW-DF2": -4.86, "r²SCAN+rVV10 with spin–orbit coupling": -4.81}, "above_the_valence_band_eV": {"HSE06": 1.35, "screened hybrid": 1.62, "r²SCAN+rVV10": 1.07, "rev-vdW-DF2": 0.83, "r²SCAN+rVV10 with spin–orbit coupling": 0.9}, "below_the_conduction_band_eV": {"HSE06": 0.01, "screened hybrid": 0.44, "r²SCAN+rVV10": -0.12, "rev-vdW-DF2": -0.26, "r²SCAN+rVV10 with spin–orbit coupling": -0.12}, "notes_on_the_results": {"caution": ["In rev-vdW-DF2 a carrier spreads over the cell, unlike in HSE06."]}}], "agreement_of_the_methods": "HSE06, r²SCAN+rVV10 and rev-vdW-DF2 agree on the sign of the formation energy from the elements, and span 0.49 eV, or 16% of the largest. HSE06, screened hybrid, r²SCAN+rVV10 and rev-vdW-DF2 agree on its charge at mid-gap. From the vacuum, the 4 functionals' (+2/+1) levels span 0.08 eV, or 6% of HSE06's gap. From the vacuum, the 4 functionals' (+1/0) levels span 0.16 eV, or 12% of HSE06's gap. From the vacuum, the 4 functionals' (0/-1) levels span 0.08 eV, or 6% of HSE06's gap.", "states": [{"charge": 2, "method": "HSE06", "net_spin_μB": 1, "structure": "One B lies 0.60 Å from the sheet's middle plane, with 3 Se at 2.00 (×2) and 2.02 Å and 3 Hf at 2.34 and 2.71 (×2) Å. The sheet bends by 0.2 Å across the cell.", "largest_moments_μB": ["B 0.19", "Hf 0.14", "Se 0.08", "Se 0.08", "Se 0.07", "Hf 0.06", "Hf 0.06"], "Bader_charges_e": ["B +0.24"], "one_electron_levels_in_the_gap_eV": {"HSE06": ["0.37: up, filled, 63% on Se, 22% on Hf, 15% on B", "1.06: down, empty, 47% on Se, 37% on Hf, 15% on B"], "r²SCAN+rVV10 with spin–orbit coupling": ["0.15: filled", "0.51: empty"]}, "charge_correction_eV": 1.79, "nearest_atoms": ["B 0.00 0.00 -0.53", "Se 1.33 -1.19 -1.45", "Se -0.37 1.75 -1.45", "Se -0.47 -0.27 1.42", "Hf 1.82 1.05 0.49", "Hf -0.62 -2.60 -0.11", "Hf -2.56 0.76 -0.10", "Se -2.49 -1.44 -1.65", "Se 3.34 1.93 -1.34"]}, {"charge": 1, "method": "HSE06", "net_spin_μB": 0, "structure": "One B lies 0.57 Å from the sheet's middle plane, with 3 Se at 2.05 Å and 3 Hf at 2.37 and 2.47 (×2) Å. The sheet bends by 0.2 Å across the cell.", "Bader_charges_e": ["B -0.07"], "one_electron_levels_in_the_gap_eV": {"HSE06": ["0.20: filled, 66% on Se, 22% on Hf, 13% on B"], "r²SCAN+rVV10 with spin–orbit coupling": []}, "charge_correction_eV": 0.47, "nearest_atoms": ["B 0.00 0.00 -0.54", "Se -0.23 1.82 -1.45", "Se 1.46 -1.11 -1.45", "Se -0.35 -0.20 1.48", "Hf 1.87 1.08 0.43", "Hf -2.35 0.68 -0.21", "Hf -0.58 -2.38 -0.22", "Se -2.55 -1.47 -1.77", "Se 3.44 1.99 -1.37"], "next_states_found": [{"higher_by_eV": {"HSE06": 0.01}, "net_spin_μB": 0, "structure": "One B lies 1.36 Å from the sheet's middle plane, in line with a site of Se on the sheet's far side along the normal, with 3 Se at 2.05 Å and 3 Hf at 2.51 Å. The sheet bends by 0.2 Å across the cell."}]}, {"charge": 0, "method": "HSE06", "net_spin_μB": 1, "structure": "One B lies 0.56 Å from the sheet's middle plane, with 3 Se at 2.06 (×2) and 2.08 Å and 3 Hf at 2.33 and 2.47 (×2) Å. The sheet bends by 0.2 Å across the cell.", "largest_moments_μB": ["Hf 0.12", "Hf 0.06", "Hf 0.06"], "Bader_charges_e": ["B -0.13"], "one_electron_levels_in_the_gap_eV": {"HSE06": ["0.15: up, filled, 70% on Se, 19% on Hf, 11% on B", "1.08: up, filled, 57% on Hf, 40% on Se", "0.18: down, filled, 67% on Se, 21% on Hf, 12% on B"], "r²SCAN+rVV10 with spin–orbit coupling": ["0.04 (×2): filled", "0.64: filled"]}, "nearest_atoms": ["B 0.00 0.00 -0.53", "Se -0.24 1.83 -1.45", "Se 1.47 -1.12 -1.45", "Se -0.36 -0.21 1.50", "Hf 1.85 1.07 0.40", "Hf -0.58 -2.37 -0.20", "Hf -2.35 0.68 -0.20", "Se -2.55 -1.47 -1.76", "Se 3.44 1.99 -1.40"], "next_states_found": [{"higher_by_eV": {"HSE06": 0.08}, "net_spin_μB": 1, "structure": "One B lies 1.37 Å from the sheet's middle plane, in line with a site of Se on the sheet's far side along the normal, with 3 Se at 2.06 Å and 3 Hf at 2.51 Å. The sheet bends by 0.1 Å across the cell."}, {"higher_by_eV": {"HSE06": 0.14}, "net_spin_μB": 1, "structure": "One B lies 1.21 Å from the sheet's middle plane, bridging two atoms, with 2 Se at 1.99 Å and 3 Hf at 2.39 and 2.44 (×2) Å. Of the host's atoms, these have drawn together: Hf–Hf from 3.77 to 3.30 Å."}]}, {"charge": -1, "method": "HSE06", "net_spin_μB": 0, "structure": "One B lies 1.13 Å from the sheet's middle plane, in a hollow, with 2 Se at 2.01 Å and 3 Hf at 2.26 and 2.44 (×2) Å. Of the host's atoms, these have drawn together: Hf–Hf from 3.77 to 3.27 Å.", "Bader_charges_e": ["B -0.26"], "one_electron_levels_in_the_gap_eV": {"HSE06": ["0.61: filled, 40% on Hf, 40% on Se, 20% on B"], "r²SCAN+rVV10 with spin–orbit coupling": ["0.38 (×2): filled"]}, "charge_correction_eV": 0.42, "nearest_atoms": ["B 0.00 0.00 -1.12", "Se 1.52 -1.19 -1.69", "Se -0.27 1.91 -1.69", "Hf 1.51 0.87 0.31", "Hf -2.13 0.66 -0.15", "Hf -0.50 -2.18 -0.15", "Se -0.51 -0.29 1.79", "Se -2.59 -1.50 -1.70", "Se 3.34 1.93 -1.40"], "next_states_found": [{"higher_by_eV": {"HSE06": 0.03}, "net_spin_μB": 0, "structure": "One B lies 0.56 Å from the sheet's middle plane, with 3 Se at 2.09 Å and 3 Hf at 2.29 and 2.46 (×2) Å. The sheet bends by 0.2 Å across the cell."}, {"higher_by_eV": {"HSE06": 0.05}, "net_spin_μB": 0, "structure": "One B lies 0.41 Å from the sheet's middle plane, with 2 Se at 2.00 and 2.07 Å and 3 Hf at 2.24 (×2) and 2.31 Å."}]}], "lowest_neutral_shapes_of_the_search": [{"method": "r²SCAN+rVV10, roughly, in the small cell", "above_the_lowest_eV": 0.0, "net_spin_μB": 1, "structure": "One B lies 0.57 Å from the sheet's middle plane, in a hollow, with 3 Se at 2.09 Å and 3 Hf at 2.30 and 2.45 (×2) Å."}, {"method": "r²SCAN+rVV10, roughly, in the small cell", "above_the_lowest_eV": 0.0, "net_spin_μB": 1, "structure": "One B lies 1.18 Å from the sheet's middle plane, bridging two atoms, with 2 Se at 2.00 Å and 3 Hf at 2.37 and 2.44 (×2) Å. Of the host's atoms, these have drawn together: Hf–Hf from 3.75 to 3.32 Å."}, {"method": "r²SCAN+rVV10, roughly, in the small cell", "above_the_lowest_eV": 0.1, "net_spin_μB": 1, "structure": "One B lies 1.35 Å from the sheet's middle plane, in line with a site of Se on the sheet's far side along the normal, with 3 Se at 2.05 and 2.09 (×2) Å and 3 Hf at 2.45 and 2.51 (×2) Å. Of the host's atoms, these have drawn apart: Hf–Se from 2.67 to 3.13 Å."}, {"method": "r²SCAN+rVV10, roughly, in the small cell", "above_the_lowest_eV": 0.39, "net_spin_μB": 1, "structure": "One B lies 1.17 Å from the sheet's middle plane, with 2 Se at 1.91 and 2.23 Å and 2 Hf at 2.23 and 2.57 Å. Of the host's atoms, these have drawn apart: Hf–Se from 2.67 to 3.93 Å. The sheet bends by 0.1 Å across the cell."}], "run_times": ["r²SCAN+rVV10 single point in our DFT code (36 atoms): 17 s on 4 vCPUs (AMD EPYC).", "r²SCAN+rVV10 rough relaxations of the search, up to eight in turn, in our DFT code, 18 runs (37 atoms): 44 to 1,839 s each on 4 vCPUs (AMD EPYC 9755).", "relaxations with a learned potential, and not DFT (37 atoms): 7 s on one shared H100.", "r²SCAN+rVV10 single point in our DFT code, 6 runs (108 to 109 atoms): 53 to 282 s each on 16 vCPUs (AMD EPYC, AMD EPYC 9755).", "r²SCAN+rVV10 relaxation in our DFT code, 11 runs (109 atoms): 259 to 1,585 s each on 16 vCPUs (AMD EPYC 9755).", "HSE06 single point in our DFT code (108 atoms): 14 s on one H200.", "HSE06 relaxation in our DFT code, 11 runs (109 atoms): 15 to 33 s each on one H100.", "HSE06 search for a lower electronic state in our DFT code, 7 runs (109 atoms): 47 to 74 s each on one H100.", "r²SCAN+rVV10 search for a lower electronic state in our DFT code, 7 runs (109 atoms): 479 to 1,577 s each on 16 vCPUs (AMD EPYC 9755, Intel Xeon 6975P-C).", "screened hybrid single point in our DFT code (108 atoms): 35 s on one H200.", "screened hybrid single point with a search for a lower electronic state in our DFT code, 4 runs (109 atoms): 71 to 162 s each on one H100.", "rev-vdW-DF2 single point in our DFT code (108 atoms): 38 s on 16 vCPUs (AMD EPYC).", "rev-vdW-DF2 relaxation with a search for a lower electronic state in our DFT code, 4 runs (109 atoms): 222 to 518 s each on 16 vCPUs (AMD EPYC 9755).", "r²SCAN+rVV10 spin–orbit single point in our DFT code (108 atoms): 21 s on one H100.", "r²SCAN+rVV10 spin–orbit single point with a search for a lower electronic state in our DFT code, 4 runs (109 atoms): 27 to 56 s each on one H100."]}